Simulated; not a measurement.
{"formula": "Cs2AmCl8", "space_group": "C2/m", "property": "band gap", "method": {"name": "HSE06, without phonons or spin–orbit coupling", "program": "our DFT code", "known_error": "We have no test on such magnets, and in our tests on four magnetic dioxides of actinides HSE06 missed the measured gap by 0.3 eV on average."}, "notes": ["Whether the gap is direct is judged in the zone of the magnetic cell, which is twice as large as the crystal's primitive cell and folds its bands.", "With americium this gap may depend on the code: in our one test, of its diiodide, VASP's was 0.4 eV narrower than our DFT code's.", "Spin–orbit coupling, which is left out, splits a partly filled f shell, and may change this gap markedly.", "The remaining notes are on the crystal's structure and ground state.", "Nearly all the compounds of Am from which the hull is built are copies of like elements' compounds, so a missing competing phase is likelier than usual.", "A partly filled 5f shell has several states in r²SCAN, and a calculation can end in one that is up to 0.1 eV per atom above the lowest, with another gap and another ranking of the magnetic orders. In our tests against measurement, r²SCAN bound trivalent americium too weakly, by about 0.8 eV for each Am atom, and tetravalent by 0.4. So it can make americium divalent where it really isn't.", "r²SCAN puts the filled 5f levels of americium too high and the empty ones too low, so the real gap may be much wider than r²SCAN's, as it was by 1.5 to 2 eV in our tests of three dioxides.", "r²SCAN+rVV10 can choose the wrong magnetic order, or give one to a crystal that really has none."], "caution": "The crystal's structure or ground state is in some doubt; see the notes after the results.", "structure": {"cell": {"a": 12.962, "b": 7.12, "c": 8.825, "beta": 114.09}, "sites": [["Cs", "4i", 0.2677, 0, 0.7367], ["Am", "2a", 0, 0, 0], ["Cl", "4i", 0.1707, 0, 0.3018], ["Cl", "4i", 0.4137, 0, 0.4537], ["Cl", "8j", 0.091, 0.2535, 0.8898]], "relaxed_in": "r²SCAN+rVV10", "starting_structure": "a guess, made by putting other elements into another crystal's structure, with its cell estimated from like compounds, by learned potentials and a fit to DFT's volumes"}, "values": {"band_gap_eV": 2.11, "gap_type": "indirect", "least_direct_gap_eV": 2.14, "band_gap_with_spin_orbit_eV": null}, "ground_state": {"method": "r²SCAN+rVV10", "program": "our DFT code", "energy_above_hull_meV_per_atom": 36, "band_gap_eV": 0.9, "band_gap_with_spin_orbit_eV": 0.84, "magnetic_order": "antiferromagnetic", "kind_of_order_is_decided_in_this_method": false}, "notes_on_the_results": {"notes": ["HSE06 with spin–orbit coupling isn't set up here for magnets. The change that the coupling makes in r²SCAN+rVV10 would leave a gap of 2.05 eV, but what it does to this partly filled shell there needn't hold in HSE06.", "The remaining notes are on the crystal's structure and ground state.", "The ground state's moments on americium are the spins alone, without the orbital moments that spin–orbit coupling brings. The real moments on americium, and their order, may be quite different, or they may vanish.", "The magnetic order is undecided, since the lowest states are too close to rank with confidence. The spins lie 7.1 Å or more apart and hardly couple, so they would be paramagnetic at all but the lowest temperatures.", "The gap depends on the order: in r²SCAN+rVV10 and on the same k-points, another state, with a net moment of 5.0 μB per formula unit, has a gap that is 0.08 eV narrower."]}, "run_times": {"this_property": ["Our DFT code, HSE06 single point with band energies, 2 runs (22 atoms, 12 k-points, bands at 10 k-points, spin-polarised): 14 to 21 min each on 32 vCPUs (Intel Xeon).", "Our DFT code, PBEsol+U single point, 2 runs (22 atoms, 4 k-points, spin-polarised): 43 to 68 s each on 4 vCPUs (Intel Xeon).", "Our DFT code, PBEsol+U search for the lowest filling of the orbitals (22 atoms, 4 k-points, spin-polarised, light settings): 4.5 min on 4 vCPUs (Intel Xeon).", "Together these used 19 vCPU-hours."]}}